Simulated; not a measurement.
{"formula": "BiAlO3", "space_group": "Pcca", "property": "Seebeck coefficient against doping and temperature", "of": {"carriers": "holes"}, "method": {"name": "Boltzmann equation at a constant relaxation time, on HSE06's bands with spin–orbit coupling, as our own script fitted them to its levels and r²SCAN's", "program": "The DFT code and BoltzTraP2 26.3.1", "known_error": "In our only tests with gaps over 1 eV in r²SCAN, on three oxides and TiCoSb, whose gaps reach 2.2 eV, it fell short of all 14 measured coefficients, typically by a third. Our checks add no k-points between the lines that a note describes, so a value can occasionally be off by several times what they show, above all where many bands cross near an edge, as in a supercell."}, "notes": ["Each mass is that of one parabolic band with as many holes and the same conductivity or Seebeck coefficient.", "The values without an axis are for grains of all orientations side by side.", "While one sign of carrier conducts, the coefficient depends on how the relaxation time changes with energy, and not on its length. The second set of values has scattering in proportion to the density of states, which in doped crystals missed measurements by more, nearly always falling short, and sometimes had the wrong sign.", "Doping only moves the Fermi level in the static crystal's bands, which is crude at 10²¹ per cm³. Phonon drag and polarons are left out, and whether the crystal can be so doped or so heated isn't calculated.", "The remaining notes are on the crystal's structure and ground state.", "With spin–orbit coupling a gap in r²SCAN is usually too narrow, so it needn't be nearer the real one than the gap without."], "caution": "Some of these results are doubtful; see the notes after them.", "structure": {"cell": {"a": 5.335, "b": 5.052, "c": 9.905}, "sites": [["Bi", "4d", 0.25, 0, 0.1094], ["Al", "4e", 0.25, 0.5, 0.3536], ["O", "4c", 0, 0.3842, 0.25], ["O", "8f", 0.1091, 0.2356, 0.9443]], "relaxed_in": "r²SCAN", "starting_structure": "a guess, made by putting other elements into another crystal's structure, and relaxing or resizing it with learned potentials"}, "values": {"net_doping_per_cm3": [1e+18, 1e+19, 1e+20, 1e+21], "seebeck_coefficient_microvolt_per_K": {"300 K": [600, 403, 216, 77], "600 K": [702, 504, 309, 134], "900 K": [756, 557, 360, 174]}, "seebeck_coefficient_with_scattering_by_density_of_states_microvolt_per_K": {"300 K": [533, 336, 152, 28], "600 K": [630, 432, 238, 76], "900 K": [691, 493, 297, 121]}, "seebeck_coefficient_by_axis_microvolt_per_K": {"a": {"300 K": [606, 409, 221, 77], "600 K": [709, 511, 316, 143], "900 K": [766, 568, 371, 186]}, "b": {"300 K": [599, 402, 216, 77], "600 K": [700, 502, 307, 132], "900 K": [752, 554, 357, 169]}, "c": {"300 K": [595, 398, 211, 76], "600 K": [696, 498, 303, 127], "900 K": [746, 547, 350, 162]}}, "conductivity_over_relaxation_time_1e18_per_ohm_m_s": {"300 K": [0.022, 0.22, 2.2, 19], "600 K": [0.019, 0.19, 1.9, 16], "900 K": [0.016, 0.16, 1.6, 14]}, "conductivity_over_relaxation_time_by_axis_1e18_per_ohm_m_s": {"a": {"300 K": [0.023, 0.23, 2.3, 21], "600 K": [0.021, 0.21, 2.1, 18], "900 K": [0.018, 0.18, 1.8, 17]}, "b": {"300 K": [0.023, 0.23, 2.2, 19], "600 K": [0.019, 0.19, 1.9, 16], "900 K": [0.016, 0.16, 1.6, 14]}, "c": {"300 K": [0.021, 0.21, 2.0, 17], "600 K": [0.017, 0.17, 1.7, 14], "900 K": [0.014, 0.14, 1.4, 12]}}, "fermi_level_below_the_valence_band_top_eV": {"300 K": [-0.11, -0.05, 0.02, 0.14], "600 K": [-0.29, -0.17, -0.05, 0.11], "900 K": [-0.49, -0.32, -0.13, 0.07]}, "conductivity_mass_in_electron_masses": {"300 K": [1.3, 1.3, 1.3, 1.5], "600 K": [1.5, 1.5, 1.5, 1.7], "900 K": [1.8, 1.8, 1.8, 2.0]}, "seebeck_mass_in_electron_masses": {"300 K": [2.3, 2.3, 2.4, 2.7], "600 K": [2.5, 2.5, 2.5, 2.6], "900 K": [2.5, 2.5, 2.5, 2.5]}, "highest_power_factor_over_relaxation_time_1e10_W_per_m_K2_s": {"300 K": 13, "600 K": 30, "900 K": 43}, "doping_at_that_power_factor_per_cm3": {"300 K": 4e+20, "600 K": 7e+20, "900 K": 1e+21}, "seebeck_coefficient_at_that_power_factor_microvolt_per_K": {"300 K": 126, "600 K": 155, "900 K": 174}, "gap_of_these_bands_eV": 3.26}, "ground_state": {"method": "r²SCAN", "program": "dft", "energy_above_hull_meV_per_atom": 46, "magnetic_order": "none"}, "notes_on_the_results": {"notes": ["The bands are r²SCAN's, corrected by a fit to HSE06's own levels at 38 k-points. Near the edges the fit misses a point that is left out of it by about 3 meV, on average.", "The bands have a gap of 3.26 eV, against a gap of 2.58 eV in r²SCAN with spin–orbit coupling.", "Within 0.3 eV of their top, the valence bands have maxima at a point near k = (0.33, 0, 0) (2 valleys) and at the zone-boundary point k = (0, 0.5, 0) (one valley, 0.04 eV lower). Here k is in the reciprocal axes of the conventional cell. Valleys with a barrier of under 15 meV between them count as one. Where two bands cross, the interpolation can make the crossing look like a valley.", "The sums count the calculated bands' states within 1.2 eV of the band edges, with BoltzTraP2's limit on the Fermi function's argument (fd._FD_XMAX) set to 60. For the second set, our script finds the mean squared velocity at each energy in bins of 0.005 meV, on up to eight randomly shifted k-meshes.", "BoltzTraP2 interpolated the bands from 544 k-points that symmetry leaves distinct, and misses further points near the edges by about 1 meV. The crystal's lattice planes lie up to 9.9 Å apart, so each k-point near a band edge was put on a line of 12 across the zone, at right angles to those planes. As a check, the sums were repeated with lines of half as many, and with a Fourier series that is smoother from one line to the next, each time with other random shifts. That changes the given tables of Seebeck coefficients and conductivities by 3% or less, with a coefficient's size taken as at least 86 μV/K and at most 500.", "The highest power factor is sought among the dopings of 10¹⁷ to 10²¹ per cm³ that give the coefficient the carriers' own sign, and leave the Fermi level within 0.5 eV of the gap. At 900 K it is still rising at one of those limits.", "The remaining notes are on the crystal's structure and ground state.", "Without spin–orbit coupling, a wide gap in r²SCAN of an oxide of Bi is typically within about 10% of the measured edge of absorption."]}, "run_times": {"this_property": ["r²SCAN+SOC single point with band energies, 7 runs (20 atoms, 36 k-points): from 7 s (bands at 8 k-points) to 40 s (bands at 57 k-points) on 16 vCPUs, summing to 2.4 min.", "Gaussian-process model of a hybrid's correction to the bands, 3 runs: 1 to 2 s each on 4 vCPUs (AMD EPYC), summing to 5 s.", "HSE06+SOC single point with band energies, 2 runs (20 atoms, 18 k-points, light settings): 1.8 min (bands at 12 k-points) and 3.4 min (bands at 18 k-points) on 16 vCPUs.", "r²SCAN+SOC single point with band energies, 4 runs (20 atoms, 36 k-points): from 34 s (bands at 87 k-points) to 82 s (bands at 86 k-points) on 16 vCPUs (Intel Xeon), summing to 4.0 min.", "BoltzTraP2, band interpolation and Boltzmann transport, 3 runs (20 atoms, 7 bands): from 13 s (544 irreducible k-points) to 14 s (369 irreducible k-points) on 4 vCPUs (AMD EPYC), summing to 41 s.", "BoltzTraP2, band interpolation and search for valleys (20 atoms, 7 bands, 203 irreducible k-points): 3 s on 4 vCPUs (AMD EPYC).", "Together these used 3.1 vCPU-hours."]}}